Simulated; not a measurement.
{"series": "Guests at the coincidence interface of Mo(110) with Ru(0001)", "what_changes": "the guest", "about": "These values are gathered from the members' own records, and the series may have further members that aren't given here. A pair of members is compared in the methods that have both. The methods disagree on it if two put it in opposite orders, each by more than any stated margin, and it's otherwise too close to tell if one is within that margin. Signs are counted likewise. A percentage is null where the mean size is within the margin. Agreement between methods doesn't show that they're right.", "quantities": [{"quantity": "segregation energy, in eV: the guest's lowest form at the interface less its lowest in the bulk, so negative where it's bound", "methods_and_checks": [{"for": ["H", "B", "C", "N", "O", "F", "Mg", "Al", "Si", "P", "S", "Cl", "Sc", "Ti", "Ni", "Cu", "Zn", "Ga", "Ge", "Zr", "Nb", "Ru", "Pd", "Ag", "In", "Sn", "Sb", "Hf", "Ta", "W", "Re", "Au", "Bi"], "about": "r²SCAN relaxations, from a learned potential's search, with the other methods as single points on those structures, scaled to their own lattices. They're at 0 K, with one guest in a small periodic cell. In our tests on 6 cases at interfaces, twice the area moved the lowest segregation energy by 0.04 eV on average (8% of the mean size, and at most 0.11 eV), and the change in the work of separation by 0.07 eV on average (8% of the mean size, and at most 0.18 eV). Harder searches on other potentials found a form over 0.05 eV lower, in the bulk or at the interface, in none of 20 random cases, and on the faces in 4 of 20. None of those tests had a compound wire or SiO2. Too few measurements could be compared to pass or fail our segregation energies at interfaces. Against the only one, a loosely measured enthalpy at Al's interface with Al₂O₃, r²SCAN bound the guest too weakly, by 57% of the measured size."}, {"for": ["Mn", "Co"], "about": "r²SCAN relaxations, from a learned potential's search, with the other methods as single points on those structures, scaled to their own lattices. They're at 0 K, with one guest in a small periodic cell. In our tests on 6 cases at interfaces, twice the area moved the lowest segregation energy by 0.04 eV on average (8% of the mean size, and at most 0.11 eV), and the change in the work of separation by 0.07 eV on average (8% of the mean size, and at most 0.18 eV). Harder searches on other potentials found a form over 0.05 eV lower, in the bulk or at the interface, in none of 20 random cases, and on the faces in 4 of 20. None of those tests had a compound wire or SiO2. Too few measurements could be compared to pass or fail our segregation energies at interfaces. Against the only one, a loosely measured enthalpy at Al's interface with Al₂O₃, r²SCAN bound the guest too weakly, by 57% of the measured size."}], "members": [{"member": "H", "r²SCAN": -0.51, "PBEsol": -0.55, "RPBE": -0.47}, {"member": "B", "r²SCAN": -1.99, "PBEsol": -1.93, "RPBE": -1.76}, {"member": "C", "r²SCAN": -1.24, "PBEsol": -1.22, "RPBE": -1.06}, {"member": "N", "r²SCAN": -0.88, "PBEsol": -0.83, "RPBE": -0.76}, {"member": "O", "r²SCAN": -1.08, "PBEsol": -1.07, "RPBE": -0.97}, {"member": "F", "r²SCAN": -1.46, "PBEsol": -1.33, "RPBE": -1.35}, {"member": "Mg", "r²SCAN": -0.4, "PBEsol": -0.35, "RPBE": -0.36}, {"member": "Al", "r²SCAN": -0.25, "PBEsol": -0.22, "RPBE": -0.24}, {"member": "Si", "r²SCAN": -0.58, "PBEsol": -0.54, "RPBE": -0.58}, {"member": "P", "r²SCAN": -1.14, "PBEsol": -1.03, "RPBE": -1.07}, {"member": "S", "r²SCAN": -1.41, "PBEsol": -1.23, "RPBE": -1.23}, {"member": "Cl", "r²SCAN": -1.38, "PBEsol": -1.18, "RPBE": -1.19}, {"member": "Sc", "r²SCAN": -0.44, "PBEsol": -0.32, "RPBE": -0.36}, {"member": "Ti", "r²SCAN": -0.11, "PBEsol": -0.04, "RPBE": -0.07}, {"member": "Mn", "r²SCAN": -0.27, "PBEsol": -0.27, "RPBE": -0.27}, {"member": "Co", "r²SCAN": -0.38, "PBEsol": -0.59, "RPBE": -0.5}, {"member": "Ni", "r²SCAN": -0.76, "PBEsol": -0.75, "RPBE": -0.71}, {"member": "Cu", "r²SCAN": -0.63, "PBEsol": -0.61, "RPBE": -0.58}, {"member": "Zn", "r²SCAN": -0.49, "PBEsol": -0.46, "RPBE": -0.45}, {"member": "Ga", "r²SCAN": -0.46, "PBEsol": -0.43, "RPBE": -0.43}, {"member": "Ge", "r²SCAN": -0.6, "PBEsol": -0.56, "RPBE": -0.57}, {"member": "Zr", "r²SCAN": -0.46, "PBEsol": -0.36, "RPBE": -0.37}, {"member": "Nb", "r²SCAN": -0.15, "PBEsol": -0.11, "RPBE": -0.11}, {"member": "Ru", "r²SCAN": -0.4, "PBEsol": -0.4, "RPBE": -0.4}, {"member": "Pd", "r²SCAN": -0.72, "PBEsol": -0.69, "RPBE": -0.67}, {"member": "Ag", "r²SCAN": -0.68, "PBEsol": -0.63, "RPBE": -0.62}, {"member": "In", "r²SCAN": -0.49, "PBEsol": -0.46, "RPBE": -0.47}, {"member": "Sn", "r²SCAN": -0.47, "PBEsol": -0.46, "RPBE": -0.46}, {"member": "Sb", "r²SCAN": -0.57, "PBEsol": -0.56, "RPBE": -0.56}, {"member": "Hf", "r²SCAN": -0.38, "PBEsol": -0.3, "RPBE": -0.32}, {"member": "Ta", "r²SCAN": -0.12, "PBEsol": -0.1, "RPBE": -0.1}, {"member": "W", "r²SCAN": 0.01, "PBEsol": 0.01, "RPBE": 0.01}, {"member": "Re", "r²SCAN": -0.11, "PBEsol": -0.12, "RPBE": -0.12}, {"member": "Au", "r²SCAN": -0.74, "PBEsol": -0.71, "RPBE": -0.69}, {"member": "Bi", "r²SCAN": -0.84, "PBEsol": -0.8, "RPBE": -0.8}], "agreement": {"margin": 0.05, "PBEsol against r²SCAN": {"on_each_member's_sign": {"agree": 33, "disagree": 0, "too_close_to_tell": 2}, "on_each_pair's_order": {"agree": 520, "disagree": 6, "too_close_to_tell": 69}, "mean_difference": 0.0394, "mean_absolute_difference_as_percent_of_the_mean_size": 8.4, "mean_absolute_difference_in_changes_between_members_as_percent_of_their_mean_size": 13.5}, "RPBE against r²SCAN": {"on_each_member's_sign": {"agree": 34, "disagree": 0, "too_close_to_tell": 1}, "on_each_pair's_order": {"agree": 528, "disagree": 3, "too_close_to_tell": 64}, "mean_difference": 0.0549, "mean_absolute_difference_as_percent_of_the_mean_size": 9.6, "mean_absolute_difference_in_changes_between_members_as_percent_of_their_mean_size": 14.4}}}, {"quantity": "change in the ideal work of separation, in eV for each guest, when the interface is parted into two free faces, with the guest on the face of the wire", "methods_and_checks": [{"for": ["H", "B", "C", "N", "O", "F", "Mg", "Al", "Si", "P", "S", "Cl", "Sc", "Ti", "Ni", "Cu", "Zn", "Ga", "Ge", "Zr", "Nb", "Ru", "Pd", "Ag", "In", "Sn", "Sb", "Hf", "Ta", "W", "Au", "Bi"], "about": "r²SCAN relaxations, from a learned potential's search, with the other methods as single points on those structures, scaled to their own lattices. They're at 0 K, with one guest in a small periodic cell. In our tests on 6 cases at interfaces, twice the area moved the lowest segregation energy by 0.04 eV on average (8% of the mean size, and at most 0.11 eV), and the change in the work of separation by 0.07 eV on average (8% of the mean size, and at most 0.18 eV). Harder searches on other potentials found a form over 0.05 eV lower, in the bulk or at the interface, in none of 20 random cases, and on the faces in 4 of 20. None of those tests had a compound wire or SiO2. This sort missed its lab check, of the sign of a guest's effect on adhesion. With the guest in the lowest form that counted on either face, r²SCAN (in some cases r²SCAN+rVV10) had the right sign in 12 of 13 cases where it lowers a measured adhesion, and in 6 of 11 where it raises one (3 of 11 before we found values on oxides' faces unsound, and stopped counting them). With the guest kept on the wire's face those were 9 of 13 and 9 of 11. Most of the measurements are loose, and a bare face can be far more reactive than a real one."}, {"for": ["Mn", "Co"], "about": "r²SCAN relaxations, from a learned potential's search, with the other methods as single points on those structures, scaled to their own lattices. They're at 0 K, with one guest in a small periodic cell. In our tests on 6 cases at interfaces, twice the area moved the lowest segregation energy by 0.04 eV on average (8% of the mean size, and at most 0.11 eV), and the change in the work of separation by 0.07 eV on average (8% of the mean size, and at most 0.18 eV). Harder searches on other potentials found a form over 0.05 eV lower, in the bulk or at the interface, in none of 20 random cases, and on the faces in 4 of 20. None of those tests had a compound wire or SiO2. This sort missed its lab check, of the sign of a guest's effect on adhesion. With the guest in the lowest form that counted on either face, r²SCAN (in some cases r²SCAN+rVV10) had the right sign in 12 of 13 cases where it lowers a measured adhesion, and in 6 of 11 where it raises one (3 of 11 before we found values on oxides' faces unsound, and stopped counting them). With the guest kept on the wire's face those were 9 of 13 and 9 of 11. Most of the measurements are loose, and a bare face can be far more reactive than a real one."}], "members": [{"member": "H", "r²SCAN": -0.89, "PBEsol": -0.8, "RPBE": -0.85}, {"member": "B", "r²SCAN": 0.25, "PBEsol": 0.32, "RPBE": 0.25}, {"member": "C", "r²SCAN": -0.45, "PBEsol": -0.36, "RPBE": -0.49}, {"member": "N", "r²SCAN": -1.65, "PBEsol": -1.54, "RPBE": -1.72}, {"member": "O", "r²SCAN": -3.06, "PBEsol": -3.03, "RPBE": -3.14}, {"member": "F", "r²SCAN": -3.82, "PBEsol": -3.9, "RPBE": -3.76}, {"member": "Mg", "r²SCAN": -0.9, "PBEsol": -0.99, "RPBE": -0.85}, {"member": "Al", "r²SCAN": -0.55, "PBEsol": -0.58, "RPBE": -0.5}, {"member": "Si", "r²SCAN": -0.59, "PBEsol": -0.54, "RPBE": -0.52}, {"member": "P", "r²SCAN": -1.33, "PBEsol": -1.03, "RPBE": -1.27}, {"member": "S", "r²SCAN": -3.22, "PBEsol": -2.82, "RPBE": -3.08}, {"member": "Cl", "r²SCAN": -4.92, "PBEsol": -4.55, "RPBE": -4.75}, {"member": "Sc", "r²SCAN": -0.67, "PBEsol": -0.78, "RPBE": -0.67}, {"member": "Ti", "r²SCAN": 0.03, "PBEsol": -0.05, "RPBE": 0.0}, {"member": "Mn", "r²SCAN": -0.34, "PBEsol": -0.02, "RPBE": -0.17}, {"member": "Co", "r²SCAN": -0.08, "PBEsol": 0.05, "RPBE": -0.04}, {"member": "Ni", "r²SCAN": -0.01, "PBEsol": 0.02, "RPBE": -0.04}, {"member": "Cu", "r²SCAN": -0.22, "PBEsol": -0.21, "RPBE": -0.27}, {"member": "Zn", "r²SCAN": -0.55, "PBEsol": -0.55, "RPBE": -0.59}, {"member": "Ga", "r²SCAN": -0.78, "PBEsol": -0.77, "RPBE": -0.78}, {"member": "Ge", "r²SCAN": -1.06, "PBEsol": -1.01, "RPBE": -1.01}, {"member": "Zr", "r²SCAN": -0.58, "PBEsol": -0.65, "RPBE": -0.54}, {"member": "Nb", "r²SCAN": -0.04, "PBEsol": -0.07, "RPBE": -0.03}, {"member": "Ru", "r²SCAN": -0.2, "PBEsol": -0.14, "RPBE": -0.19}, {"member": "Pd", "r²SCAN": -0.61, "PBEsol": -0.42, "RPBE": -0.78}, {"member": "Ag", "r²SCAN": -1.23, "PBEsol": -1.09, "RPBE": -1.47}, {"member": "In", "r²SCAN": -1.71, "PBEsol": -1.72, "RPBE": -1.72}, {"member": "Sn", "r²SCAN": -1.93, "PBEsol": -1.9, "RPBE": -1.86}, {"member": "Sb", "r²SCAN": -2.23, "PBEsol": -2.13, "RPBE": -2.1}, {"member": "Hf", "r²SCAN": -0.3, "PBEsol": -0.42, "RPBE": -0.33}, {"member": "Ta", "r²SCAN": 0.14, "PBEsol": 0.08, "RPBE": 0.12}, {"member": "W", "r²SCAN": 0.01, "PBEsol": 0.0, "RPBE": 0.0}, {"member": "Au", "r²SCAN": -1.01, "PBEsol": -0.93, "RPBE": -1.27}, {"member": "Bi", "r²SCAN": -3.33, "PBEsol": -3.15, "RPBE": -3.28}], "agreement": {"margin": 0.05, "PBEsol against r²SCAN": {"on_each_member's_sign": {"agree": 28, "disagree": 0, "too_close_to_tell": 6}, "on_each_pair's_order": {"agree": 519, "disagree": 9, "too_close_to_tell": 33}, "mean_difference": 0.0632, "mean_absolute_difference_as_percent_of_the_mean_size": 9.1, "mean_absolute_difference_in_changes_between_members_as_percent_of_their_mean_size": 11.0}, "RPBE against r²SCAN": {"on_each_member's_sign": {"agree": 29, "disagree": 0, "too_close_to_tell": 5}, "on_each_pair's_order": {"agree": 528, "disagree": 4, "too_close_to_tell": 29}, "mean_difference": 0.00382, "mean_absolute_difference_as_percent_of_the_mean_size": 5.9, "mean_absolute_difference_in_changes_between_members_as_percent_of_their_mean_size": 7.7}}}, {"quantity": "change in the ideal work of separation, in eV for each guest, when the interface is parted into two free faces, with the guest on the face of the other material", "methods_and_checks": [{"for": ["H", "B", "C", "N", "O", "F", "Mg", "Al", "Si", "P", "S", "Cl", "Sc", "Ti", "Ni", "Cu", "Zn", "Ga", "Ge", "Zr", "Nb", "Ru", "Pd", "Ag", "In", "Sn", "Sb", "Hf", "Ta", "W", "Au", "Bi"], "about": "r²SCAN relaxations, from a learned potential's search, with the other methods as single points on those structures, scaled to their own lattices. They're at 0 K, with one guest in a small periodic cell. In our tests on 6 cases at interfaces, twice the area moved the lowest segregation energy by 0.04 eV on average (8% of the mean size, and at most 0.11 eV), and the change in the work of separation by 0.07 eV on average (8% of the mean size, and at most 0.18 eV). Harder searches on other potentials found a form over 0.05 eV lower, in the bulk or at the interface, in none of 20 random cases, and on the faces in 4 of 20. None of those tests had a compound wire or SiO2. This sort missed its lab check, of the sign of a guest's effect on adhesion. With the guest in the lowest form that counted on either face, r²SCAN (in some cases r²SCAN+rVV10) had the right sign in 12 of 13 cases where it lowers a measured adhesion, and in 6 of 11 where it raises one (3 of 11 before we found values on oxides' faces unsound, and stopped counting them). With the guest kept on the wire's face those were 9 of 13 and 9 of 11. Most of the measurements are loose, and a bare face can be far more reactive than a real one."}, {"for": ["Mn", "Co"], "about": "r²SCAN relaxations, from a learned potential's search, with the other methods as single points on those structures, scaled to their own lattices. They're at 0 K, with one guest in a small periodic cell. In our tests on 6 cases at interfaces, twice the area moved the lowest segregation energy by 0.04 eV on average (8% of the mean size, and at most 0.11 eV), and the change in the work of separation by 0.07 eV on average (8% of the mean size, and at most 0.18 eV). Harder searches on other potentials found a form over 0.05 eV lower, in the bulk or at the interface, in none of 20 random cases, and on the faces in 4 of 20. None of those tests had a compound wire or SiO2. This sort missed its lab check, of the sign of a guest's effect on adhesion. With the guest in the lowest form that counted on either face, r²SCAN (in some cases r²SCAN+rVV10) had the right sign in 12 of 13 cases where it lowers a measured adhesion, and in 6 of 11 where it raises one (3 of 11 before we found values on oxides' faces unsound, and stopped counting them). With the guest kept on the wire's face those were 9 of 13 and 9 of 11. Most of the measurements are loose, and a bare face can be far more reactive than a real one."}], "members": [{"member": "H", "r²SCAN": -0.77, "PBEsol": -0.74, "RPBE": -0.73}, {"member": "B", "r²SCAN": -0.11, "PBEsol": -0.01, "RPBE": -0.01}, {"member": "C", "r²SCAN": -0.38, "PBEsol": -0.23, "RPBE": -0.36}, {"member": "N", "r²SCAN": -1.17, "PBEsol": -1.13, "RPBE": -1.22}, {"member": "O", "r²SCAN": -1.93, "PBEsol": -1.96, "RPBE": -2.01}, {"member": "F", "r²SCAN": -2.86, "PBEsol": -2.98, "RPBE": -2.88}, {"member": "Mg", "r²SCAN": -1.18, "PBEsol": -1.32, "RPBE": -1.02}, {"member": "Al", "r²SCAN": 0.15, "PBEsol": 0.08, "RPBE": 0.22}, {"member": "Si", "r²SCAN": -0.08, "PBEsol": 0.05, "RPBE": 0.02}, {"member": "P", "r²SCAN": -1.3, "PBEsol": -1.03, "RPBE": -1.17}, {"member": "S", "r²SCAN": -2.92, "PBEsol": -2.6, "RPBE": -2.76}, {"member": "Cl", "r²SCAN": -4.51, "PBEsol": -4.18, "RPBE": -4.33}, {"member": "Sc", "r²SCAN": -0.91, "PBEsol": -0.98, "RPBE": -0.78}, {"member": "Ti", "r²SCAN": 0.17, "PBEsol": 0.16, "RPBE": 0.24}, {"member": "Mn", "r²SCAN": -0.18, "PBEsol": 0.38, "RPBE": 0.12}, {"member": "Co", "r²SCAN": 0.54, "PBEsol": 0.82, "RPBE": 0.61}, {"member": "Ni", "r²SCAN": 0.51, "PBEsol": 0.62, "RPBE": 0.45}, {"member": "Cu", "r²SCAN": 0.03, "PBEsol": 0.07, "RPBE": -0.11}, {"member": "Zn", "r²SCAN": -0.37, "PBEsol": -0.4, "RPBE": -0.52}, {"member": "Ga", "r²SCAN": -0.29, "PBEsol": -0.3, "RPBE": -0.37}, {"member": "Ge", "r²SCAN": -0.66, "PBEsol": -0.56, "RPBE": -0.64}, {"member": "Zr", "r²SCAN": -0.39, "PBEsol": -0.35, "RPBE": -0.25}, {"member": "Nb", "r²SCAN": 0.54, "PBEsol": 0.64, "RPBE": 0.6}, {"member": "Ru", "r²SCAN": 1.04, "PBEsol": 1.24, "RPBE": 0.99}, {"member": "Pd", "r²SCAN": -0.02, "PBEsol": 0.2, "RPBE": -0.15}, {"member": "Ag", "r²SCAN": -1.16, "PBEsol": -1.0, "RPBE": -1.36}, {"member": "In", "r²SCAN": -1.34, "PBEsol": -1.36, "RPBE": -1.48}, {"member": "Sn", "r²SCAN": -1.42, "PBEsol": -1.39, "RPBE": -1.46}, {"member": "Sb", "r²SCAN": -2.09, "PBEsol": -1.96, "RPBE": -2.02}, {"member": "Hf", "r²SCAN": 0.12, "PBEsol": 0.05, "RPBE": 0.13}, {"member": "Ta", "r²SCAN": 0.99, "PBEsol": 1.02, "RPBE": 0.99}, {"member": "W", "r²SCAN": 1.47, "PBEsol": 1.54, "RPBE": 1.42}, {"member": "Au", "r²SCAN": -0.66, "PBEsol": -0.47, "RPBE": -0.91}, {"member": "Bi", "r²SCAN": -3.28, "PBEsol": -3.15, "RPBE": -3.19}], "agreement": {"margin": 0.05, "PBEsol against r²SCAN": {"on_each_member's_sign": {"agree": 28, "disagree": 1, "too_close_to_tell": 5}, "on_each_pair's_order": {"agree": 518, "disagree": 13, "too_close_to_tell": 30}, "mean_difference": 0.0938, "mean_absolute_difference_as_percent_of_the_mean_size": 12.2, "mean_absolute_difference_in_changes_between_members_as_percent_of_their_mean_size": 11.3}, "RPBE against r²SCAN": {"on_each_member's_sign": {"agree": 29, "disagree": 1, "too_close_to_tell": 4}, "on_each_pair's_order": {"agree": 525, "disagree": 13, "too_close_to_tell": 23}, "mean_difference": 0.0141, "mean_absolute_difference_as_percent_of_the_mean_size": 9.5, "mean_absolute_difference_in_changes_between_members_as_percent_of_their_mean_size": 9.7}}}]}